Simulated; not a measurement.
{"step": "HCO* → CH* + O*", "face": "ZrSi₂(021)", "about": "Part of a network of reactions for the thermal atomic layer deposition of ZrSi2 on itself. The slab was cut from the crystal at rev-vdW-DF2's lattice (a = 3.698, b = 14.789, c = 3.674 Å), and is 8.9 Å thick, with its lowest 56% of atoms held and Si outermost. In rev-vdW-DF2 it had the lowest surface energy, by only 2.8%, of 36 endings of 9 low-index faces that aren't polar, each in its smallest cell, at chemical potentials midway between those of the film's equilibria with its two neighbouring solids. In rev-vdW-DF2's tests of this slab with Cl, CO and an adatom, a finer k-mesh than the energies' moved an energy of adsorption by up to 0.02 eV (1.3%), a wider cell (where the site was the same) by 0.03 eV (2.3%), and more held layers by 0.10 eV (7.1%), where the percentages are of those energies' mean size. By rev-vdW-DF2's static energies this ending would take up more Si even at the film's Si-poor limit, so a lone fragment here binds to a face that would probably be partly covered.", "method": "Plane-wave PAW DFT in our DFT code. rev-vdW-DF2 made the structures and vibrations, from starts that learned potentials proposed, and r²SCAN+rVV10, optB88-vdW and RPBE are single points on those structures. optB88-vdW is close kin to rev-vdW-DF2, so their agreement shows little, and RPBE has no dispersion, so it binds large fragments too weakly. A star marks what is adsorbed. Each fragment is alone in its cell on a clean face, where a film that grows is crowded and rough. Energies are electronic, with no zero-point energy unless they say so. The slab is Zr18Si36, with its lowest 30 atoms held, in a cell of 0.92 nm² by 25 Å, with a dipole correction. Its k-mesh is 2×2 shifted for structures and 3×3 for energies, which are extrapolated from a Gaussian smearing of 0.2 eV. Each energy had a search for lower electronic states. rev-vdW-DF2's also tested for a magnet, and the other methods have spin only where it found one. Wavenumbers are with the slab held still, so by the reduced mass the stretch of a bond to one of its atoms is too low, by up to about half where that atom is much the lighter. Reactants and products are each at their lowest found, and apart, from runs that aren't among those timed here. Atoms count as bonded within 1.22 times the sum of their covalent radii plus 0.1 Å, and hollows of different stacking aren't told apart.", "search": "The learned potential PET-MAD began 18 scans and 40 guesses with the bonds half made, and refined the lowest, which it also tried at 24 other places. Another learned potential climbed from 32 copies of the lowest tops. DFT tried 3 of the lowest paths, and a lower one may exist. Moves between sites and conformers are taken to be faster than the step. One calculator jumped between all these structures, which is the likely cause of any warning on its trajectory's energy.", "known_errors": ["Against 15 barriers of small molecules on Ru, Rh, Ir and NiAl, derived from measurements (three are those of functionals that match molecular beams, one of them RPBE), the mean absolute error was 0.41 eV (46% of the mean size) in rev-vdW-DF2, 0.50 (55%) in r²SCAN+rVV10, 0.35 (39%) in optB88-vdW and 0.16 (18%) in RPBE. On average rev-vdW-DF2 put the 7 from the gas 0.56 eV (77%) too low, the 5 splittings on the surface 0.29 eV (31%) too low and the 3 recombinations 0.28 eV (22%) too high. In rev-vdW-DF2, 29 differences between them of over 0.2 eV (0.87 on average) were 58% off, and 86% had the right sign. So rev-vdW-DF2 missed our pass mark (0.2 eV and 25%, with differences under 50% off and 85% right in sign). RPBE met it. Trends between faces are barely tested. No measured case had a halogen, a precursor or a large ligand, or was on Mo or a silicide.", "A random 162 steps were searched again on PET-MAD alone, about three times as hard and from another seed. In rev-vdW-DF2 its top was over 0.1 eV lower (about 14% of a typical barrier) in 24, and that much higher in 11. Only 10 of the lower ones were converged saddles that lead to the products, and those were at most 0.5 eV lower.", "As a test of the program alone, VASP made r²SCAN+rVV10 single points on the same structures for 1099 steps of smaller fragments without spin. Its barriers differed from our DFT code's by a mean 0.004 eV (0.6% of their mean size), and by at most 0.03."], "outcome": "In DFT a rough band between a minimum of the reactants and one of the products showed no saddle above both, so the top is the highest minimum on it.", "top_above_the_reactants_eV": {"rev-vdW-DF2": 0.55, "r²SCAN+rVV10": 0.63, "optB88-vdW": 0.55, "RPBE": 0.71, "range": "0.16 eV, 26% of their mean size (0.08 eV without RPBE)"}, "reaction_energy_eV": {"rev-vdW-DF2": -1.98, "r²SCAN+rVV10": -2.1, "optB88-vdW": -2.03, "RPBE": -1.8, "range": "0.30 eV, 15% of their mean size (0.12 eV without RPBE)", "signs": "agree"}, "rates": {"about": "By transition-state theory, at kT/h over the highest in free energy of the top and the two sides, with no tunnelling, diffusion or count of equivalent paths. Where two fragments meet, a constant is per site, and is to be multiplied by both coverages. The adsorbate's atoms vibrate harmonically on a rigid slab, with imaginary modes and those under 50 cm⁻¹ raised to that, which understates the entropy of what is loosely bound.", "°C": [200, 300, 400], "forward": {"rev-vdW-DF2_zero_point_change_to_the_top_eV": -0.05, "rev-vdW-DF2_prefactor_over_the_top_at_300_°C_per_s": "6.8e+12", "log10_rate_constant_per_s": {"rev-vdW-DF2": [7.4, 8.4, 9.1], "r²SCAN+rVV10": [6.5, 7.7, 8.5], "optB88-vdW": [7.4, 8.4, 9.1], "RPBE": [5.7, 7.0, 8.0], "range": [1.7, 1.4, 1.1], "range_without_RPBE": [0.9, 0.7, 0.6]}}, "backward": {"rev-vdW-DF2_zero_point_change_to_the_top_eV": -0.01, "rev-vdW-DF2_prefactor_over_the_top_at_300_°C_per_s": "1.8e+13", "log10_rate_constant_per_s": {"rev-vdW-DF2": [-13.7, -8.9, -5.5], "r²SCAN+rVV10": [-15.9, -10.7, -7.1], "optB88-vdW": [-14.2, -9.4, -5.9], "RPBE": [-13.5, -8.7, -5.4], "range": [2.4, 2.0, 1.7], "range_without_RPBE": [2.2, 1.8, 1.6]}}}, "in_rev-vdW-DF2": {"apart": {"HCO*": "C to 1 Si and 1 Zr; O to 1 Zr", "CH*": "C to 2 Si and 2 Zr", "O*": "O to 1 Si and 2 Zr"}, "along_the_path": {"before": {"eV_against_the_top_on_the_structures_mesh": 0.0, "parting_C1–O3_Å": 1.55, "bonded": "C to 1 Si and 2 Zr; O to 1 Si and 1 Zr"}, "top": {"eV_against_the_top_on_the_structures_mesh": 0.0, "parting_C1–O3_Å": 1.55, "bonded": "C to 1 Si and 2 Zr; O to 1 Si and 1 Zr"}, "after": {"eV_against_the_top_on_the_structures_mesh": -1.52, "parting_C1–O3_Å": 2.78, "bonded": "C to 1 Si and 2 Zr; O to 1 Si and 1 Zr"}}, "at_the_top": {"bonds_to_the_slab_Å": {"C1–Si(s)": [2.07], "C1–Zr(s)": [2.39, 2.48], "O3–Si(s)": [1.82], "O3–Zr(s)": [2.17]}, "own_bonds_Å": {"C1–H2": 1.1, "C1–O3": 1.55}, "bader_charge_e": -1.73, "bader_charges_e": {"C1": -0.6, "H2": 0.08, "O3": -1.21}, "work_function_eV": {"clean": 4.95, "with_it": 4.72}, "d_band_centre_of_the_bonded_atoms_when_clean_eV": 1.31, "largest_move_of_a_slab_atom_Å": 0.25, "wavenumbers_cm-1": "228 285 344 378 434 484 645 1158 2961", "structure_Å": "C1 0.00 0.00 0.53; H2 0.07 0.26 1.60; O3 0.11 -1.54 0.59; Zr(s) -1.20 -1.38 -1.13; Zr(s) 0.90 1.58 -1.03; Si(s) -1.71 1.08 0.11; Si(s) 1.14 -2.66 -0.41"}}, "notes": ["Another path has a saddle in rev-vdW-DF2, at +0.02 eV from this top."], "run_times": ["a search for a fragment's poses with the learned potential PET-MAD (57 atoms): 91 s on 16 vCPUs (AMD EPYC).", "a search for a step's saddles with the learned potential PET-MAD (57 atoms): 407 s on 16 vCPUs (AMD EPYC).", "rev-vdW-DF2 search for a saddle and its ends in our DFT code, with the learned potential PET-MAD choosing the steps (57 atoms): 545 s on 16 vCPUs (AMD EPYC).", "rev-vdW-DF2 relaxation of a slab in our DFT code (54 atoms): 18 s on 16 vCPUs (AMD EPYC).", "rev-vdW-DF2 single point on a slab in our DFT code, with a search for lower electronic states, 3 runs (54 to 57 atoms): 11 to 171 s each on 16 vCPUs (AMD EPYC, Intel Xeon).", "r²SCAN+rVV10 single point on a slab in our DFT code, with a search for lower electronic states, 2 runs (54 to 57 atoms): 105 to 111 s each on 16 vCPUs (AMD EPYC, Intel Xeon).", "optB88-vdW single point on a slab in our DFT code, with a search for lower electronic states, 2 runs (54 to 57 atoms): 24 to 50 s each on 16 vCPUs (AMD EPYC, Intel Xeon).", "RPBE single point on a slab in our DFT code, with a search for lower electronic states, 2 runs (54 to 57 atoms): 16 to 62 s each on 16 vCPUs (AMD EPYC, Intel Xeon).", "searches for saddles and their ends with a learned potential, and not DFT (57 atoms): 11 s on one shared H100.", "rev-vdW-DF2 force constants of an adsorbate by finite differences in our DFT code (57 atoms): 121 s on 16 vCPUs (AMD EPYC)."]}